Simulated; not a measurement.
{"formula": "Ta3VGe2C2", "space_group": "P3m1", "property": "electric field gradients and quadrupole couplings", "method": {"name": "r²SCAN", "program": "dft", "known_error": "In our tests on 74 crystals, 83 quadrupole couplings of various elements lay typically 10% from the measured ones, and within 25% four times in five, though small ones can be far off."}, "notes": ["The gradients are for atoms at rest. Vzz is the tensor's principal value of largest size. A coupling is the size of eQVzz/h, for the isotope's tabulated quadrupole moment Q (Stone, IAEA, INDC(NDS)-0833, 2021). A site's number counts its element's sites in the structure's order.", "Spin–orbit coupling is left out, which can move the gradients at and beside Ta. In our tests it moved some heavy elements' by next to nothing, and Bi's in Bi₂Se₃ by over half."], "caution": "Some of these results are doubtful; see the notes after them.", "structure": {"cell": {"a": 3.198, "c": 12.259}, "sites": [["Ta", "1a", 0, 0, 0], ["Ta", "1a", 0, 0, 0.3223], ["Ta", "1b", "1/3", "2/3", 0.5141], ["V", "1b", "1/3", "2/3", 0.8233], ["Ge", "1a", 0, 0, 0.6765], ["Ge", "1b", "1/3", "2/3", 0.1617], ["C", "1c", "2/3", "1/3", 0.4181], ["C", "1c", "2/3", "1/3", 0.9044]], "relaxed_in": "r²SCAN", "starting_structure": "a calculated one from the Open Quantum Materials Database"}, "values": {"sites": {"Ta1": {"Vzz_1e21_V_per_m2": 3.1, "asymmetry": 0.0, "isotope": "181Ta", "quadrupole_coupling_size_MHz": 237, "highest_NQR_line_MHz": 50.9}, "Ta2": {"Vzz_1e21_V_per_m2": 2.1, "asymmetry": 0.0, "isotope": "181Ta", "quadrupole_coupling_size_MHz": 161, "highest_NQR_line_MHz": 34.5}, "Ta3": {"Vzz_1e21_V_per_m2": 1.15, "asymmetry": 0.0, "isotope": "181Ta", "quadrupole_coupling_size_MHz": 88.4, "highest_NQR_line_MHz": 19.0}, "V": {"Vzz_1e21_V_per_m2": -0.73, "asymmetry": 0.0, "Vzz_axis": "along c", "isotope": "51V", "quadrupole_coupling_size_MHz": 0.919, "highest_NQR_line_MHz": 0.197}, "Ge1": {"Vzz_1e21_V_per_m2": -13.0, "asymmetry": 0.0, "isotope": "73Ge", "quadrupole_coupling_size_MHz": 61.6, "highest_NQR_line_MHz": 10.3}, "Ge2": {"Vzz_1e21_V_per_m2": -12.4, "asymmetry": 0.0, "isotope": "73Ge", "quadrupole_coupling_size_MHz": 58.5, "highest_NQR_line_MHz": 9.76}, "C1": {"Vzz_1e21_V_per_m2": 0.03}, "C2": {"Vzz_1e21_V_per_m2": 0.1, "asymmetry": 0.0}}}, "ground_state": {"method": "r²SCAN", "program": "dft", "energy_above_hull_meV_per_atom": 21, "magnetic_order": "none"}, "notes_on_the_results": {"notes": ["By Löwdin's projections, V's d orbitals hold 3.91 electrons, and dxy + dx²−y² − (dxz + dyz)/2 − dz² is −0.08, with z along the axis of Vzz. These counts move charge from anions to cations, so they compare only between sites with like neighbours, and to about 0.03 electron. A positive imbalance makes Vzz more positive, but uneven p orbitals, which aren't counted, often outweigh it.", "At Ta1, Ta2, Ta3, Ge1, Ge2, C1 and C2, a coarser mesh of k-points may change the gradient by up to a quarter, or by 0.04 × 10²¹ V/m² where it is small.", "At C1 the asymmetry comes out as 0.00. Only Vzz is given as a value, and it shows only that the gradient is near zero, since in a metal so small a one may be mostly the k-mesh's noise."]}, "run_times": {"this_property": ["r²SCAN single point with electric field gradients (8 atoms, 4,500 k-points): 27 s on 16 vCPUs (AMD EPYC).", "r²SCAN single point with electric field gradients (8 atoms, 1,764 k-points): 87 s on 4 vCPUs (Intel Xeon).", "r²SCAN single point (8 atoms, 972 k-points): 28 s on 4 vCPUs (AMD EPYC).", "Together these used 15 vCPU-minutes."]}}